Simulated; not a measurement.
{"formula": "Tl2InCl5", "space_group": "C2/c", "property": "Bader charges", "method": {"name": "r²SCAN+rVV10, with Bader's analysis of the density", "program": "our DFT code", "known_error": "In our tests on over 100 crystals, our DFT code's and VASP's mean charges of an element differed by 0.01 e in the median, and by about 0.3 e at most, in perchlorates, where our DFT code's match a calculation with all the electrons."}, "notes": ["A Bader charge is not an oxidation state: in a salt it's usually smaller, and in an alloy it also counts how the atoms share the space.", "Our own script averages the atoms' charges, and gives any maximum of the density on a bond between two like atoms of a non-metal or metalloid to those atoms.", "The values leave out spin–orbit coupling.", "The remaining notes are on the crystal's structure and ground state.", "Without spin–orbit coupling, the gap in r²SCAN+rVV10 of a halide of Tl or Pb is typically about 10% too narrow."], "values": {"mean_charges_e": {"Tl": 0.77, "In": 1.75, "Cl": -0.66}, "mean_basin_volumes_Å3": {"Tl": 31.3, "In": 13.7, "Cl": 29.6}}, "structure": {"cell": {"a": 16.104, "b": 6.86, "c": 9.667, "beta": 122.87}, "sites": [["Tl", "8f", 0.1709, 0.5232, 0.4901], ["In", "4a", 0, 0, 0], ["Cl", "4e", 0, 0.8424, 0.25], ["Cl", "8f", 0.0609, 0.3133, 0.1466], ["Cl", "8f", 0.1743, 0.1132, 0.6242]], "relaxed_in": "r²SCAN+rVV10", "starting_structure": "a calculated one from the Alexandria database"}, "ground_state": {"method": "r²SCAN+rVV10", "program": "our DFT code", "energy_above_hull_meV_per_atom": 18, "magnetic_order": "none"}, "run_times": {"this_property": ["Our DFT code, r²SCAN+rVV10 single point with Bader charges (16 atoms, 96 k-points): 27 s on 16 vCPUs (Intel Xeon)."]}}